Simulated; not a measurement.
{"formula": "MgFe4B4", "space_group": "P4_2/n", "property": "Bader charges", "method": {"name": "r²SCAN, with Bader's analysis of the density", "program": "our DFT code", "known_error": "In our tests on over 100 crystals, our DFT code's and VASP's mean charges of an element differed by 0.01 e in the median, and by about 0.3 e at most, in perchlorates, where our DFT code's match a calculation with all the electrons."}, "notes": ["A Bader charge is not an oxidation state: in a salt it's usually smaller, and in an alloy it also counts how the atoms share the space.", "Our own script averages the atoms' charges, and gives any maximum of the density on a bond between two like atoms of a non-metal or metalloid to those atoms.", "Electrons between the atoms, as in an electride, count as an atom's unless the density has a maximum there.", "The remaining notes are on the crystal's structure and ground state.", "r²SCAN puts the magnetic metals Cr, Fe and Co too low in energy beside many of their compounds, so one that has been made can seem unstable, most of all where that element is among its competing phases.", "r²SCAN can give a metal moments that are too large, or that the real one lacks, and can choose the wrong order."], "values": {"mean_charges_e": {"Mg": 1.67, "Fe": 0.24, "B": -0.66}, "mean_basin_volumes_Å3": {"Mg": 6.0, "Fe": 10.9, "B": 10.1}}, "structure": {"origin_choice": 2, "cell": {"a": 6.798, "c": 3.898}, "sites": [["Mg", "2a", 0.25, 0.25, 0.25], ["Fe", "8g", 0.1193, 0.6246, 0.1293], ["B", "8g", 0.0669, 0.9278, 0.1363]], "relaxed_in": "r²SCAN", "starting_structure": "a calculated one from the Alexandria database"}, "ground_state": {"method": "r²SCAN", "program": "our DFT code", "energy_above_hull_meV_per_atom": 82, "magnetic_order": "antiferromagnetic"}, "run_times": {"this_property": ["Our DFT code, r²SCAN single point with Bader charges (36 atoms, 256 k-points, spin-polarised): 52 s on 16 vCPUs (AMD EPYC)."]}}